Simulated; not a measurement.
{"formula": "RbPu2F8", "space_group": "C2/m", "property": "magnetic ordering temperature, exchange couplings and magnons", "method": {"name": "r²SCAN linear response, with a classical Monte Carlo", "program": "The DFT code and UppASD 6.0.2", "known_error": "Our tests had too few crystals with such spins to give its error, but a weak ferromagnet's temperature can be over ten times too high."}, "notes": ["These values belong to the calculated collinear order, which may well not be the real one, and another order would have others.", "The spins are turned slightly, with all the electrons free to relax, and the energy is mapped on E = −Σ J e·e over pairs of unit vectors, so a positive J favours parallel spins.", "The response is on a k-mesh of 540 points, with 122 empty bands and a smearing of 0.1 eV.", "The response leaves out the U with which the crystal was relaxed.", "The Curie–Weiss temperature is much rougher than an ordering temperature, and can have the wrong sign where couplings compete.", "The remaining notes are on the crystal's structure and ground state.", "r²SCAN+U can choose the wrong magnetic order, or give one to a crystal that really has none."], "caution": "Some of these results are doubtful; see the notes after them.", "values": {"curie_temperature_K": null}, "structure": {"cell": {"a": 7.136, "b": 11.02, "c": 4.433, "beta": 98.58}, "sites": [["Rb", "2a", 0, 0, 0], ["Pu", "4h", 0, 0.3244, 0.5], ["F", "4g", 0, 0.2647, 0], ["F", "4i", 0.3951, 0, 0.2407], ["F", "8j", 0.1904, 0.1479, 0.5725]], "relaxed_in": "r²SCAN+U (U = 1 eV on Pu)", "starting_structure": "a calculated one from the Alexandria database"}, "ground_state": {"method": "r²SCAN+U", "program": "dft", "energy_above_hull_meV_per_atom": 0, "magnetic_order": "ferromagnetic", "kind_of_order_is_decided_in_this_method": false}, "notes_on_the_results": {"notes": ["Because of the f moments of Pu, none of the figures below is given as a value.", "An oxide or a halide without a gap is often a false metal, whose couplings can be far from the real crystal's.", "In this calculation it is a metal. Its spins are Pu 4.50 μB, with what they induce around them. Spin–orbit coupling is left out, and the functional describes the f moments of Pu badly, so what follows may be far from the truth.", "The chief couplings in meV, each with the first atom's number of such neighbours: Pu–Pu +4.42 (1 at 3.87 Å), +1.95 (2 at 3.93 Å), +1.64 (2 at 4.43 Å), +0.05 (2 at 5.51 Å), +0.06 (2 at 5.88 Å).", "All of one atom's couplings add up to: Pu +12.0 meV. The model fades them out between 7 and 14 Å, and each sum is of the faded ones, though the chief couplings are given whole.", "In the model this order is stable against every small turn, so no spiral, canting or other order lies lower.", "In a classical Monte Carlo (UppASD) it orders at 30 K, against 46 K in mean field. The Curie–Weiss temperature is +46 K.", "Magnons, by UppASD's linear spin-wave theory without anisotropy: their band is 10 meV wide, and the stiffness D of ħω = Dq² is 14 meV Å², the geometric mean of three principal values that run from 11 to 17. That is an exchange stiffness A of 0.30 pJ/m. The higher magnons would be broadened by the electrons' spin flips.", "The remaining notes are on the crystal's structure and ground state.", "The ground state's moments on plutonium are the spins alone, without the orbital moments that spin–orbit coupling brings. The real moments on plutonium, and their order, may be quite different, or they may vanish.", "The magnetic order is undecided, since the lowest states are too close to rank with confidence.", "An order of the f orbitals shifts atoms by up to 0.03 Å, which is averaged out in the structure that is given.", "The ground state's Fermi level lies about 0.1 eV above a gap of about 1.4 eV, with 1 electron between them for every 11 atoms, and less than 0.1 eV below a gap of about 0.7 eV, with 1 hole between them for every 11 atoms.", "The crystal comes out as a metal with its U, which suits insulators: a U favours moments, and an order of charges or orbitals that would open a gap can be missed."]}, "run_times": {"this_property": ["r²SCAN single point (11 atoms, 96 k-points, spin-polarised, light settings): 38 s on 4 vCPUs (AMD EPYC).", "r²SCAN single point with exchange couplings (11 atoms, 540 k-points, spin-polarised): 49 min on 16 vCPUs (Intel Xeon).", "UppASD, classical Heisenberg Monte Carlo temperature scan with the model's ground state and spin waves (2 spins and 130 couplings per cell, supercells of some thousands of spins): 17 s on 16 vCPUs (AMD EPYC).", "Together these used 13 vCPU-hours."]}}